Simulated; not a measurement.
{"formula": "Ba3ZnSn3", "space_group": "C2/m", "property": "electric field gradients and quadrupole couplings", "method": {"name": "r²SCAN", "program": "dft", "known_error": "In our tests on 74 crystals, 83 quadrupole couplings of various elements lay typically 10% from the measured ones, and within 25% four times in five, though small ones can be far off."}, "notes": ["The gradients are for atoms at rest. Vzz is the tensor's principal value of largest size. A coupling is the size of eQVzz/h, for the isotope's tabulated quadrupole moment Q (Stone, IAEA, INDC(NDS)-0833, 2021). A site's number counts its element's sites in the structure's order.", "Spin–orbit coupling is left out, which can move the gradients at and beside Sn. In our tests it moved some heavy elements' by next to nothing, and Bi's in Bi₂Se₃ by over half."], "caution": "Some of these results are doubtful; see the notes after them.", "structure": {"cell": {"a": 12.202, "b": 5.261, "c": 16.556, "beta": 111.81}, "sites": [["Ba", "4i", 0.0401, 0, 0.3856], ["Ba", "4i", 0.0938, 0, 0.9209], ["Ba", "4i", 0.2493, 0, 0.2309], ["Zn", "4i", 0.2601, 0, 0.6002], ["Sn", "4i", 0.3635, 0, 0.4645], ["Sn", "4i", 0.3872, 0, 0.9222], ["Sn", "4i", 0.448, 0, 0.7624]], "relaxed_in": "r²SCAN", "starting_structure": "a calculated one from the Alexandria database"}, "values": {"sites": {"Ba1": {"Vzz_1e21_V_per_m2": 8.68, "asymmetry": 0.25, "isotope": "137Ba", "quadrupole_coupling_size_MHz": 49.5, "highest_NQR_line_MHz": 25.0}, "Ba2": {"Vzz_1e21_V_per_m2": 1.8, "asymmetry": 0.64, "isotope": "137Ba", "quadrupole_coupling_size_MHz": 10.3, "highest_NQR_line_MHz": 5.48}, "Ba3": {"Vzz_1e21_V_per_m2": -3.2, "asymmetry": 0.3, "isotope": "137Ba", "quadrupole_coupling_size_MHz": 18.2, "highest_NQR_line_MHz": 9.26}, "Zn": {"Vzz_1e21_V_per_m2": -2.07, "asymmetry": 0.55, "Vzz_axis": "at 13° to its shortest bond (to Sn)", "isotope": "67Zn", "quadrupole_coupling_size_MHz": 6.11, "highest_NQR_line_MHz": 1.74}, "Sn1": {"Vzz_1e21_V_per_m2": 13.9, "asymmetry": 0.73}, "Sn2": {"Vzz_1e21_V_per_m2": -21.2, "asymmetry": 0.66}, "Sn3": {"Vzz_1e21_V_per_m2": 17.9, "asymmetry": 0.94}}}, "ground_state": {"method": "r²SCAN", "program": "dft", "energy_above_hull_meV_per_atom": 43, "magnetic_order": "none"}, "notes_on_the_results": {"notes": ["At Ba1, Ba2, Ba3, Sn1, Sn2 and Sn3, a coarser mesh of k-points may change the gradient by up to a quarter, or by 0.04 × 10²¹ V/m² where it is small.", "Where the asymmetry is near 1, Vzz's sign and axis say little.", "The remaining notes are on the crystal's structure and ground state.", "The ground state's bands, in r²SCAN, touch or overlap only slightly, and that functional can close a real gap."]}, "run_times": {"this_property": ["r²SCAN single point with electric field gradients, 2 runs (14 atoms): 33 s (225 k-points) and 43 s (400 k-points) on 16 vCPUs (Intel Xeon)."]}}